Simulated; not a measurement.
{"material": "amorphous B₂Sr₂O₅ on InAs", "family": "amorphous insulators on silicon, germanium and other cubic channels", "design": {"channel": "InAs", "host": "B", "guest": "Sr", "share": 0.5, "nitrogen": 0}, "what": "one cell of amorphous B₂Sr₂O₅", "formula": "Sr26B26O65", "method": "Quenched from the melt with the learned potential PET-MAD, which also gave the vibrations, and relaxed with its cell in r²SCAN (our DFT code). The gap with vibrations is from one snapshot, so its difference from the gap at rest is noisy. A gap is at Γ. It passes over one filled level for every 20 anions, and up to as many empty ones that are spread over fewer than ten atoms. The optical permittivity is from r²SCAN in VASP.", "check_against_measurements": {"summary": "This method failed its check, against internal photoemission from one group on 12 channels and photoemission from seven groups on silicon. Between channels, a change in the insulator's conduction edge over the channel's valence edge was 0.68 eV off (root mean square), where 0.5 was allowed and predicting no change gives 0.70. A change of insulator was 0.69 eV off for electrons, against 0.64, and 0.87 for holes, against 0.92. Without silica, both were about twice as far off as predicting no change. Against internal photoemission, the conduction edges of insulators other than silica lay 0.5 eV too low on silicon, on average, and 0.5 eV too high on germanium. Barriers for holes were 0.7 eV too high on average, and Al₂O₃'s and HfO₂'s on silicon 0.9 to 2.3 eV too high. Nine of the alloy channels weren't compared, SiGe among them. The channel's gap, which the barrier for electrons subtracts, is unchecked, as are the density, the permittivity and the bonds.", "properties": {}}, "caveats": ["By our own rule, a cell is partly crystallised if its cations' strongest Bragg peak is over half a perfect crystal's. Glassy ones have 0.15 to 0.4 of it, and some lie between.", "The hybrid's gaps of these glasses can miss those of real films by about 2 eV either way. Silica's is 9.9 eV against a measured 8.9 (Afanas'ev and Stesmans, 2000)."], "quench_ps": 13.8, "partly_crystallised": false, "density_g_cm3": 3.162, "optical_permittivity_zz": 2.49, "gap_ev": {"r2scan": 3.924, "hse06": 4.905, "dielectric_dependent_pbe0": 7.037, "dielectric_dependent_pbe0_with_vibrations": 6.796}, "cations": {"B": {"anions_around": 2.846, "median_bond_angstrom": 1.369}, "Sr": {"anions_around": 6.346, "median_bond_angstrom": 2.545}}, "largest_force_left_ev_angstrom": 0.014, "structure_from_learned_potential": {"lattice_angstrom": [[12.442, 0.0, 0.0], [0.0, 12.442, 0.0], [0.0, 0.0, 12.442]], "sites_fractional": [["O", 0.1685, 0.6883, 0.2816], ["B", 0.0852, 0.0797, 0.4267], ["O", 0.9202, 0.2424, 0.1802], ["O", 0.6291, 0.4766, 0.0964], ["B", 0.3408, 0.1704, 0.529], ["O", 0.7569, 0.6196, 0.6621], ["B", 0.7681, 0.0042, 0.7235], ["Sr", 0.5901, 0.2902, 0.0178], ["O", 0.589, 0.3611, 0.5948], ["B", 0.7441, 0.0213, 0.3186], ["Sr", 0.8365, 0.5101, 0.142], ["O", 0.7817, 0.9729, 0.8285], ["O", 0.9397, 0.7761, 0.7753], ["Sr", 0.9538, 0.0853, 0.8476], ["O", 0.4286, 0.4652, 0.6131], ["O", 0.71, 0.9418, 0.6513], ["O", 0.5035, 0.4224, 0.3527], ["O", 0.7416, 0.1866, 0.1015], ["Sr", 0.0305, 0.3274, 0.0087], ["B", 0.1334, 0.5401, 0.6104], ["O", 0.1078, 0.3809, 0.3209], ["O", 0.127, 0.1741, 0.8053], ["O", 0.1955, 0.558, 0.6998], ["O", 0.5995, 0.5496, 0.5724], ["O", 0.1758, 0.1131, 0.3786], ["B", 0.0252, 0.438, 0.2728], ["Sr", 0.7297, 0.7844, 0.7936], ["Sr", 0.1723, 0.3548, 0.7309], ["B", 0.7812, 0.7148, 0.0117], ["B", 0.6494, 0.6054, 0.66], ["O", 0.0411, 0.125, 0.5153], ["Sr", 0.3134, 0.3963, 0.4618], ["O", 0.4199, 0.2481, 0.1379], ["B", 0.3779, 0.6566, 0.0085], ["Sr", 0.7015, 0.4649, 0.4188], ["O", 0.6836, 0.5714, 0.254], ["O", 0.319, 0.6703, 0.0894], ["B", 0.6072, 0.5328, 0.1865], ["O", 0.7715, 0.6846, 0.4202], ["Sr", 0.3349, 0.0023, 0.3643], ["O", 0.8829, 0.2797, 0.8446], ["O", 0.5735, 0.1394, 0.732], ["O", 0.0321, 0.4573, 0.1626], ["Sr", 0.7408, 0.2637, 0.6787], ["O", 0.8915, 0.7987, 0.5331], ["Sr", 0.9937, 0.3374, 0.4883], ["O", 0.5833, 0.6416, 0.7402], ["B", 0.006, 0.0495, 0.0862], ["O", 0.8274, 0.0905, 0.686], ["B", 0.382, 0.3914, 0.9292], ["B", 0.3726, 0.8093, 0.558], ["O", 0.2397, 0.8672, 0.2621], ["O", 0.3483, 0.5329, 0.322], ["O", 0.4771, 0.4084, 0.8794], ["O", 0.0354, 0.9408, 0.7091], ["Sr", 0.8754, 0.0005, 0.517], ["B", 0.4513, 0.5011, 0.2992], ["O", 0.7066, 0.2891, 0.3177], ["O", 0.7731, 0.1146, 0.375], ["O", 0.0304, 0.0174, 0.1959], ["O", 0.377, 0.409, 0.0424], ["O", 0.1482, 0.4432, 0.5549], ["B", 0.5363, 0.4561, 0.5934], ["Sr", 0.526, 0.2293, 0.3061], ["O", 0.6597, 0.0173, 0.2412], ["O", 0.5871, 0.1135, 0.9252], ["O", 0.0313, 0.9877, 0.3834], ["Sr", 0.3805, 0.6126, 0.7336], ["Sr", 0.2195, 0.5175, 0.1774], ["O", 0.7091, 0.8002, 0.0032], ["B", 0.036, 0.9469, 0.2792], ["B", 0.9452, 0.3549, 0.7816], ["B", 0.568, 0.9683, 0.2951], ["O", 0.8415, 0.3745, 0.0053], ["O", 0.9276, 0.3626, 0.6754], ["O", 0.2346, 0.3014, 0.1087], ["Sr", 0.6223, 0.5435, 0.9099], ["O", 0.4151, 0.1251, 0.8377], ["O", 0.3488, 0.0616, 0.5552], ["B", 0.8056, 0.3429, 0.9097], ["Sr", 0.1777, 0.0737, 0.6559], ["B", 0.8207, 0.7444, 0.4857], ["Sr", 0.1143, 0.2072, 0.2266], ["O", 0.2877, 0.2383, 0.6008], ["O", 0.7913, 0.9293, 0.3457], ["O", 0.0494, 0.6056, 0.5805], ["Sr", 0.7148, 0.7758, 0.2371], ["O", 0.5298, 0.0284, 0.3791], ["O", 0.3844, 0.8246, 0.4586], ["O", 0.3854, 0.2092, 0.4369], ["O", 0.4336, 0.644, 0.9254], ["O", 0.3674, 0.798, 0.6578], ["O", 0.08, 0.1211, 0.0448], ["O", 0.0146, 0.4195, 0.8358], ["B", 0.9885, 0.8558, 0.7388], ["B", 0.3432, 0.3155, 0.1014], ["B", 0.8292, 0.2167, 0.1427], ["Sr", 0.0127, 0.6588, 0.4019], ["O", 0.8321, 0.6966, 0.1075], ["O", 0.4991, 0.5601, 0.2148], ["O", 0.8076, 0.2718, 0.4786], ["O", 0.0493, 0.8369, 0.2704], ["O", 0.7919, 0.6443, 0.9248], ["O", 0.9165, 0.0201, 0.0362], ["O", 0.5286, 0.8741, 0.2596], ["B", 0.7624, 0.2297, 0.3883], ["B", 0.5263, 0.1196, 0.8344], ["O", 0.9418, 0.4802, 0.3335], ["Sr", 0.5412, 0.0131, 0.5851], ["B", 0.1579, 0.7967, 0.2679], ["Sr", 0.2571, 0.159, 0.9428], ["Sr", 0.4438, 0.2892, 0.7211], ["Sr", 0.3826, 0.7314, 0.2744], ["Sr", 0.7197, 0.9984, 0.0137], ["Sr", 0.9331, 0.5848, 0.7399], ["O", 0.7097, 0.362, 0.8636], ["O", 0.2966, 0.3477, 0.8767]]}, "structure_after_r2scan": {"lattice_angstrom": [[12.245, -0.297, -0.124], [-0.297, 12.218, 0.268], [-0.124, 0.268, 12.648]], "sites_fractional": [["O", 0.1632, 0.7017, 0.2504], ["B", 0.0839, 0.0752, 0.4382], ["O", 0.9205, 0.2561, 0.1712], ["O", 0.616, 0.4551, 0.0896], ["B", 0.3512, 0.1539, 0.551], ["O", 0.7588, 0.666, 0.6208], ["B", 0.7865, 0.9952, 0.7287], ["Sr", 0.5939, 0.2546, 0.0235], ["O", 0.5967, 0.3629, 0.5753], ["B", 0.7391, 0.0192, 0.3403], ["Sr", 0.8205, 0.523, 0.1145], ["O", 0.8127, 0.959, 0.8306], ["O", 0.9547, 0.7638, 0.8074], ["Sr", 0.9593, 0.1072, 0.8508], ["O", 0.4391, 0.4669, 0.6016], ["O", 0.7192, 0.9308, 0.6635], ["O", 0.4978, 0.4126, 0.3501], ["O", 0.7447, 0.1568, 0.1164], ["Sr", 0.0191, 0.3529, 0.9916], ["B", 0.1497, 0.5291, 0.5789], ["O", 0.0949, 0.4122, 0.308], ["O", 0.1422, 0.1921, 0.8163], ["O", 0.1938, 0.5798, 0.6666], ["O", 0.6117, 0.555, 0.549], ["O", 0.1607, 0.1428, 0.392], ["B", 0.0109, 0.4603, 0.2505], ["Sr", 0.7413, 0.7717, 0.7976], ["Sr", 0.1906, 0.3747, 0.7513], ["B", 0.739, 0.7204, 0.0157], ["B", 0.6554, 0.6121, 0.633], ["O", 0.0478, 0.0787, 0.5374], ["Sr", 0.3228, 0.3752, 0.4583], ["O", 0.4395, 0.2224, 0.1497], ["B", 0.3835, 0.6751, 0.9913], ["Sr", 0.71, 0.4561, 0.403], ["O", 0.6707, 0.5553, 0.2405], ["O", 0.3321, 0.6853, 0.0748], ["B", 0.5922, 0.5121, 0.1747], ["O", 0.795, 0.6547, 0.4323], ["Sr", 0.3067, 0.0039, 0.3849], ["O", 0.8647, 0.3068, 0.8179], ["O", 0.5695, 0.1284, 0.7343], ["O", 0.0229, 0.4732, 0.1412], ["Sr", 0.7454, 0.2561, 0.6578], ["O", 0.9122, 0.7607, 0.5461], ["Sr", 0.9934, 0.3837, 0.4755], ["O", 0.6046, 0.6178, 0.7259], ["B", 0.0192, 0.0734, 0.0895], ["O", 0.8416, 0.0868, 0.6853], ["B", 0.3317, 0.401, 0.9379], ["B", 0.3629, 0.7993, 0.5376], ["O", 0.242, 0.8869, 0.2407], ["O", 0.3502, 0.536, 0.3273], ["O", 0.3796, 0.4326, 0.843], ["O", 0.0645, 0.9429, 0.7947], ["Sr", 0.8778, 0.9657, 0.5253], ["B", 0.4444, 0.4925, 0.2953], ["O", 0.7131, 0.2754, 0.3169], ["O", 0.7906, 0.1092, 0.39], ["O", 0.0354, 0.0443, 0.2006], ["O", 0.4007, 0.3565, 0.018], ["O", 0.1711, 0.4215, 0.5626], ["B", 0.5446, 0.4579, 0.5745], ["Sr", 0.5289, 0.2111, 0.3218], ["O", 0.6367, 0.0285, 0.2908], ["O", 0.6214, 0.092, 0.9185], ["O", 0.0428, 0.9811, 0.3808], ["Sr", 0.3892, 0.6094, 0.7178], ["Sr", 0.2216, 0.5242, 0.171], ["O", 0.6692, 0.7959, 0.9731], ["B", 0.0409, 0.9603, 0.2737], ["B", 0.9283, 0.3915, 0.7583], ["B", 0.5571, 0.9474, 0.3336], ["O", 0.8129, 0.3699, 0.9838], ["O", 0.8999, 0.4137, 0.6566], ["O", 0.2861, 0.334, 0.1735], ["Sr", 0.5947, 0.528, 0.9099], ["O", 0.4483, 0.1634, 0.8752], ["O", 0.3392, 0.0418, 0.5771], ["B", 0.7789, 0.3467, 0.8861], ["Sr", 0.1794, 0.0754, 0.6791], ["B", 0.821, 0.6966, 0.527], ["Sr", 0.1183, 0.2373, 0.2314], ["O", 0.315, 0.2282, 0.6205], ["O", 0.7839, 0.9221, 0.3557], ["O", 0.066, 0.5751, 0.5205], ["Sr", 0.708, 0.7518, 0.2771], ["O", 0.5034, 0.9843, 0.4169], ["O", 0.3083, 0.802, 0.4528], ["O", 0.3928, 0.1879, 0.4549], ["O", 0.4319, 0.6606, 0.9065], ["O", 0.4189, 0.7957, 0.6226], ["O", 0.0926, 0.1552, 0.0529], ["O", 0.0119, 0.4436, 0.8103], ["B", 0.0056, 0.8557, 0.8041], ["B", 0.3744, 0.3059, 0.1216], ["B", 0.8303, 0.2082, 0.1474], ["Sr", 0.9978, 0.681, 0.3744], ["O", 0.7898, 0.7305, 0.1124], ["O", 0.4824, 0.5352, 0.1965], ["O", 0.8204, 0.2783, 0.4745], ["O", 0.0476, 0.8518, 0.2496], ["O", 0.7589, 0.6311, 0.9535], ["O", 0.9359, 0.0319, 0.0332], ["O", 0.5393, 0.8498, 0.2895], ["B", 0.7745, 0.2246, 0.3913], ["B", 0.5471, 0.1215, 0.8432], ["O", 0.9239, 0.4995, 0.3024], ["Sr", 0.5325, 0.9828, 0.6123], ["B", 0.1568, 0.8124, 0.2424], ["Sr", 0.2676, 0.1705, 0.9596], ["Sr", 0.4705, 0.2987, 0.7257], ["Sr", 0.3713, 0.7362, 0.2696], ["Sr", 0.7412, 0.975, 0.014], ["Sr", 0.9858, 0.6159, 0.6876], ["O", 0.676, 0.3526, 0.8439], ["O", 0.2219, 0.3932, 0.9512]]}, "run_times": ["r²SCAN and HSE06 on the channel's crystal in our DFT code (8 atoms): 52 s on 16 vCPUs (AMD EPYC).", "melt, quench and vibrations of the glass with PET-MAD, 6 runs (117 atoms): 2,378 to 2,568 s each on 4 vCPUs (AMD EPYC).", "r²SCAN relaxation of the glass in our DFT code, 6 runs (117 atoms): 240 to 799 s each on 16 vCPUs (AMD EPYC, Intel Xeon).", "levels of the glass in our DFT code, once with HSE06 and twice with dielectric-dependent PBE0, 6 runs (117 atoms): 255 to 711 s each on 16 vCPUs (AMD EPYC, Intel Xeon).", "melt and quench of the insulator on the channel with PET-MAD, 10 runs (271 atoms): 729 to 1,954 s each on 16 vCPUs (AMD EPYC, Intel Xeon).", "r²SCAN relaxation of the stack in our DFT code, 10 runs (271 atoms): 313 to 844 s each on 16 vCPUs (AMD EPYC, Intel Xeon)."]}